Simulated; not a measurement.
{"formula": "SrLaMnSbO6", "space_group": "Pc", "property": "refractive index and optical absorption", "method": {"name": "r²SCAN+U by independent particles, moved to HSE06's gap, without excitons, local fields, phonons or spin–orbit coupling", "program": "dft", "known_error": "We have no test on magnets, and in our tests on 54 other crystals with direct gaps over 1.2 eV, it missed the refractive index measured below the gap by 3% on average."}, "notes": ["In a magnet one shift for all transitions is crude, and those within an ion's own shell, which colour many such crystals, are missing. If p, d or f levels of Sb form a band edge, spin–orbit coupling mixes them, which can brighten a weak or forbidden transition, though not one that parity forbids, and can shrink the spread between polarisations. r²SCAN+U misplaces the f levels of La, so the transitions from or to them are unreliable.", "The onsets share the error of HSE06's gap. In our tests on eight chalcogenides of divalent manganese, HSE06 missed the measured gap by 0.3 eV on average, and was about 1 eV too narrow in the one oxide.", "The remaining notes are on the crystal's structure and ground state.", "In our tests on oxides of divalent Mn or Ni, the gap in r²SCAN with a U was mostly too narrow, by up to 1.8 eV.", "r²SCAN+U can choose the wrong magnetic order, or give one to a crystal that really has none."], "structure": {"cell": {"a": 5.692, "b": 5.775, "c": 9.881, "beta": 125.2}, "sites": [["Sr", "2a", 0, 0.2154, 0], ["La", "2a", 0.4805, 0.295, 0.4988], ["Mn", "2a", 0.2421, 0.2454, 0.7503], ["Sb", "2a", 0.743, 0.2477, 0.2506], ["O", "2a", 0.0711, 0.054, 0.296], ["O", "2a", 0.4305, 0.4549, 0.212], ["O", "2a", 0.5061, 0.035, 0.7034], ["O", "2a", 0.5781, 0.2781, 0.0113], ["O", "2a", 0.8904, 0.2282, 0.4892], ["O", "2a", 0.9936, 0.4789, 0.7959]], "relaxed_in": "r²SCAN+U (U = 1.7 eV on Mn)", "starting_structure": "a calculated one from the Materials Project"}, "values": {"refractive_index_at_long_wavelengths": 2.0, "electronic_permittivity": 4.0, "refractive_index_at_589_nm": 2.04, "refractive_index_at_589_nm_by_polarisation": {"nearly perpendicular to the ab plane": 2.03, "along b": 2.05, "at 8° from a": 2.05}, "birefringence_at_long_wavelengths": 0.018, "birefringence_at_589_nm": 0.019, "abbe_number": 31, "onset_of_direct_absorption_at_1_per_μm_eV": 3.93, "onset_above_band_gap_eV": 0.56, "onset_of_direct_absorption_at_10_per_μm_eV": 4.53, "direct_absorption_at_589_nm_per_μm": 0, "efficiency_of_an_ideal_solar_cell_0.5_μm_thick_by_direct_absorption_percent": 0.4}, "ground_state": {"method": "r²SCAN+U", "program": "dft", "energy_above_hull_meV_per_atom": 0, "magnetic_order": "antiferromagnetic"}, "notes_on_the_results": {"notes": ["Every transition is moved up by 0.84 eV, which makes the least direct gap 3.41 eV, as in HSE06. The band gap in HSE06 is 3.37 eV, and without phonons nothing is absorbed between the two.", "The transition across r²SCAN+U's least direct gap is forbidden or nearly so: its Kane energy 2|p|²/m is under 0.01 eV. The first transition at that point whose mean Kane energy is 1 eV or more lies 1.92 eV higher.", "Direct absorption that is under 1 per μm, but can still matter in a thick piece, begins at the least direct gap of 3.41 eV.", "Some polarisation reaches 1 per μm at 3.80 eV, and at 4.01 eV all of them do, a spread of 0.20 eV. The first polarisation lies nearly perpendicular to the ab plane and the last at 4° from a, 89° apart.", "Up to 10 eV, the mean ε₂, smoothed, has a peak of 1.7 at 4.8 eV."]}, "run_times": {"this_property": ["HSE06 single point with band energies (40 atoms, 16 k-points, bands at 3 k-points, spin-polarised): 1.9 min on 32 vCPUs (AMD EPYC).", "r²SCAN+U single point with independent-particle optics, 2 runs (40 atoms, 75 k-points, spin-polarised): 2.0 min (1 k-point for the optics, 150 empty bands) and 2.3 h (204 empty bands) on 16 vCPUs (AMD EPYC).", "Together these used 39 vCPU-hours."]}}